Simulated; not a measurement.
{"formula": "LiYI4", "space_group": "C2/m", "property": "effective masses", "method": {"name": "r²SCAN+rVV10 without spin–orbit coupling or phonons, as the bare bands' conductivity masses, averaged over each edge's carriers at 300 K", "program": "The DFT code and BoltzTraP2 26.3.1", "known_error": "In our tests against HSE06 with spin–orbit coupling, r²SCAN's mean masses were 8% off for the electrons of 12 semiconductors and 13% off for the holes of nine, which were mostly too light."}, "notes": ["The layers lie in the bc plane.", "A carrier's mass is the harmonic mean over directions.", "The distance to the next band is the least at one k-point, among the states within 0.1 eV of the edge.", "Spin–orbit coupling on its heavy atoms can change the masses markedly.", "Values are capped at 50 mₑ. A heavier mass is only rough, and the interpolation's noise can make it far too light.", "Coordinates of k are in the reciprocal axes of the conventional cell.", "The remaining notes are on the crystal's structure and ground state.", "The gap of a halide in r²SCAN+rVV10 is typically 25 to 35% too narrow, by our tests.", "With spin–orbit coupling a gap in r²SCAN+rVV10 is usually too narrow, so it needn't be nearer the real one than the gap without."], "values": {"electron_mass_mₑ": 1.0, "electron_masses_by_direction_mₑ": {"along b": 0.34, "at 9° from [10−1]": "over 50", "at 28° from the normal to the ab plane": "over 50"}, "electron_mass_within_layers_mₑ": 0.69, "electron_density_of_states_mass_mₑ": 4.8, "effective_density_of_conduction_states_at_300_K_per_cm3": 2.6e+20, "conduction_bottom_at": "zone-boundary point k = (1, 0, 0)", "distance_to_the_next_conduction_band_eV": 1.24, "hole_mass_mₑ": 1.5, "hole_masses_by_direction_mₑ": {"at 9° from a": 0.65, "at 9° from the normal to the ab plane": 3.4, "along b": 5.4}, "hole_mass_within_layers_mₑ": 3.3, "hole_density_of_states_mass_mₑ": 3.1, "effective_density_of_valence_states_at_300_K_per_cm3": 1.4e+20, "valence_top_at": "Γ", "distance_to_the_next_valence_band_eV": 0.03}, "structure": {"cell": {"a": 15.678, "b": 4.31, "c": 7.385, "beta": 117.92}, "sites": [["Li", "2a", 0, 0, 0], ["Y", "2d", 0, 0.5, 0.5], ["I", "4i", 0.1293, 0, 0.4643], ["I", "4i", 0.3802, 0, 0.0466]], "relaxed_in": "r²SCAN+rVV10", "starting_structure": "a calculated one from the Alexandria database"}, "ground_state": {"method": "r²SCAN+rVV10", "program": "dft", "energy_above_hull_meV_per_atom": 10, "magnetic_order": "none"}, "notes_on_the_results": {"notes": ["Electrons, whose edge lies at the zone-boundary point k = (1, 0, 0): 0.34 mₑ along b, 53 at 9° from [10−1] and 150 at 28° from the normal to the ab plane, with a harmonic mean of 1.02. Within the layers the mass runs from 0.34 mₑ along b to 67 along c, with a harmonic mean of 0.69, or 0.68 with the heavier counted as 50. Their density-of-states mass, with all bands and valleys, is 4.80 mₑ. At the edge's own wavevector, the next band lies 1.39 eV higher. Among the states within 0.1 eV of the edge, that vertical distance falls to about 1.24 eV."]}, "run_times": {"this_property": ["r²SCAN+rVV10 single point with band energies, 2 runs (6 atoms, 48 k-points): 11 s (bands at 39 k-points) and 15 s (bands at 72 k-points) on 4 vCPUs (Intel Xeon).", "r²SCAN+rVV10 single point with band energies, 4 runs (6 atoms, 48 k-points): from 9 s (bands at 294 k-points) to 34 s (bands at 320 k-points) on 16 vCPUs (Intel Xeon), summing to 84 s.", "BoltzTraP2, band interpolation and Boltzmann transport (6 atoms, 5 bands, 619 irreducible k-points): 38 s on 4 vCPUs (AMD EPYC).", "Together these used 27 vCPU-minutes."]}}